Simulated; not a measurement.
{"formula": "Ir4Ge5", "space_group": "P-4c2", "property": "point defect", "of": {"defect": "Ge vacancy", "site": ["Ge", "8j", 0.1961, 0.341, 0.4445]}, "method": {"name": "r²SCAN supercell at one k-point, searched from several starting structures in PBEsol, corrected for its size, and set against HSE06's band edges", "program": "VASP 6.6.1, with our DFT code for the band edges and the permittivity, and pydefect 0.10.1 for the correction", "known_error": "This sort of defect wasn't checked systematically, but donors' levels deeper than 0.1 eV were 0.4 eV from measured ones on average, and anion vacancies' 0.6 eV; formation energies were 0.5 eV off for Schottky and Frenkel pairs, nearly all in halides, and a like calculation of neutral oxygen vacancies was 0.8 eV off."}, "notes": ["The remaining notes are on the crystal's structure and ground state.", "In an intermetallic compound, boride, carbide or silicide of a transition metal, the gap in r²SCAN can be too wide as well as too narrow."], "caution": "Some of these results are doubtful; see the notes after them.", "structure": {"cell": {"a": 5.643, "c": 18.365}, "sites": [["Ir", "2a", 0, 0, 0.25], ["Ir", "2c", 0, 0, 0], ["Ir", "4h", 0.5, 0.5, 0.1361], ["Ir", "4i", 0, 0.5, 0.0557], ["Ir", "4i", 0, 0.5, 0.3237], ["Ge", "4e", 0.3222, 0.3222, 0.25], ["Ge", "8j", 0.1465, 0.2252, 0.6448], ["Ge", "8j", 0.1961, 0.341, 0.4445]], "relaxed_in": "r²SCAN", "starting_structure": "a calculated one from the Materials Project"}, "values": {"host_band_gap_eV": 0.43, "stable_charges": [-3, -4], "further_charges_may_be_stable": true, "transition_levels": [{"charges": "-3/-4", "above_valence_band_eV": null, "below_conduction_band_eV": null}], "formation_energy_with_fermi_level_at_valence_band_top_eV": {"-3": null, "-4": 2.02}, "formation_energy_with_fermi_level_in_mid_gap_eV": 1.16, "growth_for_these_energies": {"favours_the_defect": "most", "chemical_potentials_from_elements_at_0_K_eV": {"Ge": -0.52}, "in_equilibrium_with": ["solid IrGe from the Materials Project"]}, "opposite_growth": {"chemical_potentials_from_elements_at_0_K_eV": {"Ge": 0.0}, "in_equilibrium_with": ["elemental Ge"], "adds_to_formation_energy_eV": 0.52}}, "ground_state": {"method": "r²SCAN", "program": "our DFT code", "energy_above_hull_meV_per_atom": 0, "magnetic_order": "none"}, "notes_on_the_results": {"notes": ["The perfect crystal gains by a distortion that a defect or a carrier set off in another calculation, so it is probably unstable at 0 K, and these numbers are for the undistorted form.", "Charges from +2 to −4 were calculated, in a supercell of 144 atoms whose images lie 11.3 Å apart. There, at one mean-value k-point, away from Γ, VASP relaxed 13 defect structures with PBEsol, and then, with r²SCAN, the best at each charge that the defect held. A relaxation stops, often at its first step in the second functional, once it is predicted to gain under 4 meV more in the first or 8 meV in the second, and that gain is counted. One that runs out of steps may have up to 50 meV left. The size correction (after Kumagai and Oba) uses a static permittivity taken as 79 to over 200 by axis. In our DFT code's perturbation theory with r²SCAN a polar vibration is imaginary, at 36i cm⁻¹, perhaps only for want of k-points, and that vibration is taken as real and very soft. That functional gives this crystal a direct gap of only 0.33 eV, so the permittivity is a rough one, from a coarse k-mesh that avoids the points of high symmetry. Of three sites it is on the one that is lowest at a charge of 0, by 0.15 and 0.23 eV in PBEsol. Its other charges were started only there, and on another site its levels may differ.", "Aligned by the mean electrostatic potential, HSE06's valence-band top lies 0.08 eV below r²SCAN's, and its conduction-band bottom 0.12 eV above r²SCAN's, whose gap is 0.22 eV with the supercell's settings. These values leave out spin–orbit coupling, which narrows the ground state's gap by 0.02 eV. Unless it is said below, a deep level stays put while those edges move, so its depth changes by that edge's shift.", "The level (−3/−4) isn't settled: at a charge of −3, its hole might trap itself in so polar a crystal, and no distortion that would trap it was calculated. It isn't known whether the defect can turn positive.", "At a charge of −4, its 5 nearest Ir (at first 2.44 to 2.64 Å away) move by up to 0.3 Å outwards and 0.1 Å inwards, and its nearest Ge (at first 2.85 Å away) moves about 0.15 Å inwards.", "These further numbers aren't settled. With a calculated band mass of 0.28 free-electron masses, a hydrogen-like model would bind the hole at a charge of −3 by under 0.01 eV.", "Whether a charge more positive than −3 is stable isn't known, since that turns on an energy that this method can't give.", "These numbers aren't settled, and are only for information. With the Fermi level at the valence-band top, the formation energy came out at 1.99 eV or less at a charge of 0, 1.99 eV or less at −1, 2.00 eV or less at −2 and 2.01 eV or less at −3. A bound isn't a run's energy, but that of the next charge with a weakly bound carrier added.", "The remaining notes are on the crystal's structure and ground state.", "Learned potentials relaxed some other structures of this formula and put them higher, and DFT didn't calculate them, so one may still be lower.", "The ground state's band edges weren't searched for again with spin–orbit coupling, so its gap with that may be too wide."]}, "run_times": {"this_property": ["Our DFT code, r²SCAN single point (36 atoms, 16 k-points): 34 s on 4 vCPUs (AMD EPYC).", "Our DFT code, HSE06 single point with band energies, 2 runs (36 atoms, 18 k-points): 4.2 min (bands at 2 k-points) and 5.1 min (bands at 3 k-points) on 32 vCPUs.", "Our DFT code, r²SCAN single point with band energies (36 atoms, 36 k-points, bands at 4 k-points): 79 s on 4 vCPUs (Intel Xeon).", "Our DFT code, r²SCAN DFPT permittivity and Born charges with their ground state (36 atoms, 16 k-points): 19 min on 16 vCPUs (AMD EPYC).", "Our DFT code, r²SCAN DFPT Γ-point phonons with their ground state (36 atoms, 16 k-points): 3.2 h on 16 vCPUs (AMD EPYC).", "pydefect, finite-size charge corrections, 10 runs: 3 to 5 s each on 4 vCPUs, summing to 36 s.", "Its runs, timed or not, include those on the perfect crystal, and any on an element, but not those behind its hull of competing phases."]}}